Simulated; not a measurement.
{"formula": "Zr4SnSbN2", "space_group": "P-6m2", "property": "plasma frequency and Fermi velocity", "method": {"name": "r²SCAN", "program": "The DFT code and BoltzTraP2 26.3.1", "known_error": "In our tests on 28 metals, its plasma frequencies missed the measured ones by 13% in the median and were mostly too high, most of all in the magnets Fe and FeSn, at 1.7 and 2.6 times the measured."}, "notes": ["BoltzTraP2 interpolated the bands from 1827 irreducible k-points. The sums over the Fermi surface are at 300 K, without spin–orbit coupling. The plasma frequency is Drude's, unscreened. All electrons are taken to have one mean free path λ, which isn't calculated. Correlations that make electrons heavier are left out."], "values": {"plasma_frequency_eV": 4.71, "rms_fermi_velocity_1e5_m_per_s": 5.32, "resistivity_times_mean_free_path_1e-16_ohm_m2": 13.7, "lowest_plasma_frequency_eV": 3.24, "highest_plasma_frequency_eV": 5.3, "resistivity_times_mean_free_path_along_best_axis_1e-16_ohm_m2": 10.7, "resistivity_times_mean_free_path_along_worst_axis_1e-16_ohm_m2": 30.6}, "structure": {"cell": {"a": 3.403, "c": 13.896}, "sites": [["Zr", "2g", 0, 0, 0.3412], ["Zr", "2h", "1/3", "2/3", 0.1695], ["Sn", "1a", 0, 0, 0], ["Sb", "1d", "1/3", "2/3", 0.5], ["N", "2i", "2/3", "1/3", 0.2547]], "relaxed_in": "r²SCAN", "starting_structure": "a calculated one from the Open Quantum Materials Database"}, "ground_state": {"method": "r²SCAN", "program": "dft", "energy_above_hull_meV_per_atom": 114, "magnetic_order": "none"}, "notes_on_the_results": {"notes": ["The plasma frequency is 5.30 eV in the ab plane and 3.24 along c, with a root mean square of 4.71. On their own k-mesh, these sums have 0.52 states per eV and atom at the Fermi level.", "The resistivity times λ is 10.7 × 10⁻¹⁶ Ω m² in the ab plane and 30.6 along c, with a harmonic mean of 13.7."]}, "run_times": {"this_property": ["r²SCAN single point with band energies, 2 runs (8 atoms, 432 k-points): 11 s (bands at 72 k-points) and 15 s (bands at 120 k-points) on 4 vCPUs (AMD EPYC).", "r²SCAN single point with band energies, 7 runs (8 atoms, 432 k-points): from 5 s (bands at 300 k-points) to 19 s (bands at 1,827 k-points) on 16 vCPUs, summing to 77 s.", "BoltzTraP2, band interpolation and Boltzmann transport, 5 runs (8 atoms, 8 bands): from 9 s (300 irreducible k-points) to 34 s (1,827 irreducible k-points) on 4 vCPUs (Intel Xeon), summing to 78 s.", "Together these used 27 vCPU-minutes."]}}